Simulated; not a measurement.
{"reaction": "SnCl3(OAc) → SnCl3 + OAc", "what": "Loss of OAc from (acetato)trichlorotin as a radical, in the gas", "ligands": {"OAc": "acetato"}, "about": "Each species is calculated as one uncharged molecule in vacuum, in its lowest form found, whatever its form in a real solid, liquid or vapour. Molecules are chosen to fill series, and some have never been made.", "series": ["Loss of OAc from MCl3(OAc) as a radical, in the gas", "Loss of X from SnCl3X as a radical, in the gas"], "method": {"program": "The DFT code, in Gaussian basis sets, with all electrons and scalar relativity (X2C).", "structures": "Shapes, conformers and spins were searched with the learned potential OrbMol-v2. The lowest few of each spin were then relaxed in PBE0-D3(BJ), which also gave the harmonic vibrations. That used x2c-TZVPPall on C and H, and the energies' basis on other atoms.", "energies": "Single points on those structures, each with a search for lower electronic states, in x2c-TZVPPall (quadruple zeta from K on) with added diffuse functions, and with no counterpoise correction. Open shells are unrestricted, and so is a singlet where that lowers it. Each species has the spin that is lowest in ωB97M-V, which is the main method. ωB97M(2) is a double hybrid.", "CCSD(T)": "On restricted Hartree–Fock orbitals, in x2c-TZVPPall, plus MP2's change on going to x2c-QZVPPall with added diffuse functions. Hf to Hg instead have cc-pwCVTZ-PP and cc-pwCVQZ-PP, with core potentials. The valence is correlated, with any shells just under it, and the rest is frozen. It isn't extrapolated to a complete basis. Where CCSD(T)'s reference wasn't Hartree–Fock's lowest determinant, both runs of MP2 kept that reference, by maximum overlap. ", "thermal_terms": "An ideal gas at 1 bar, of rigid rotors with PBE0-D3(BJ)'s unscaled harmonic vibrations. The entropy of modes under about 100 cm⁻¹ is damped by Grimme's formula. Only one conformer counts, so entropies and free energies of floppy molecules are rough. All the methods share these terms, and the spin–orbit shift.", "charges_and_bond_orders": "Intrinsic charges and spin populations come from the DFT code's own form of intrinsic atomic orbitals, and bond orders are Wiberg–Mayer indices in similar orbitals.", "spin_orbit_coupling": "Its shift is that of self-consistent two-component PBE0, in a triple-zeta basis with spin–orbit core potentials on heavy atoms. A light degenerate radical has its first-order lowering instead, and a free F, Cl or Br atom has its hydride's shift plus that lowering (an atom's from the DFT code's built-in PBE atom)."}, "check_against_measurements": "This reaction counts as unchecked, as the check had too few cases like it. On 36 measured main-group bond enthalpies (nearly all to H, halogens or alkyls, and none of them to Ga or In), ωB97M-V is off by a mean of 10 kJ/mol (3.1%), and passes the marks that were set beforehand.", "check_of_the_search": "Of 139 random reactions that were searched again, with 2.5 times the effort and other random starts, 0 of 263 species and 2 of 32 saddles came out over 4 kJ/mol lower. The largest fall in a barrier was 41 kJ/mol (13%). The reaction enthalpies moved by a mean of 0.1 kJ/mol (0.04%). That leaves out 1 whose repeat hadn't ended.", "doubts": ["Some of these results are doubtful; see the notes after them."], "products_less_reactants": {"enthalpy_at_298_K_kJ_per_mol": {"ωB97M-V": 359.8, "PBE0-D3(BJ)": 329.2, "r²SCAN-D4": 317.4, "ωB97M(2)": 364.9, "CCSD(T)": 362.5}, "agreement": "The 5 values agree on its sign. They span 47 kJ/mol, or 13% of ωB97M-V's.", "its_parts_kJ_per_mol": {"ωB97M-V electronic energy": 371.2, "spin–orbit shift": -0.3, "PBE0-D3(BJ) zero-point energy": -11.9, "heating to 298 K": 0.8}, "PBE0-D3(BJ)_entropy_at_298_K_J_per_mol_K": 185, "ωB97M-V_Gibbs_energy_at_1_bar_kJ_per_mol": {"298 K": 305, "500 K": 266, "700 K": 228}, "D3(BJ)_dispersion's_part_of_PBE0's_value_kJ_per_mol": 10.3}, "the_broken_bond_in_PBE0-D3(BJ)": {"ligand": "OAc", "binds": "by 2 of its 2 possible donor atoms", "distances_Å": {"Sn–O": [2.097, 2.253]}, "sum_of_those_bonds'_orders": 0.74, "ligand's_intrinsic_charge_e": -0.4, "ligand's_Bader_charge_e": -0.59, "electronic_energy_to_part_the_unrelaxed_fragments_kJ_per_mol": 353, "their_relaxation_afterwards_kJ_per_mol": {"the rest": -6, "the ligand": -8}}, "ceilings_on_the_rate": {"method": "A rough ceiling, as no path was searched: the equilibrium constant, times the rate at which the two products would rejoin if every collision of hard spheres 5 Å across did so, and at most kT/h. A barrier to rejoining, a change of spin or the need to line up makes the real rate lower, perhaps by powers of ten. It's the forward rate alone, in the high-pressure limit, so a small molecule at a reactor's pressure can be far slower, and a surface far faster. The rates aren't checked against measurements, and an error of 10 kJ/mol changes one 8-fold at 300 °C. The methods share their entropies, whose error can be tenfold too, and isn't in the spread.", "200 °C": {"log10_of_the_rate_per_s": {"ωB97M-V": -20.2, "PBE0-D3(BJ)": -16.8, "r²SCAN-D4": -15.5, "ωB97M(2)": -20.7, "CCSD(T)": -20.5}, "spread_across_methods_in_powers_of_ten": 5.2, "in_ωB97M-V": {"set_by": "the products' parting", "ΔH_kJ_per_mol": 358, "log10_of_the_prefactor_of_exp(−ΔH/RT)_per_s": 19.3}}, "300 °C": {"log10_of_the_rate_per_s": {"ωB97M-V": -13.3, "PBE0-D3(BJ)": -10.5, "r²SCAN-D4": -9.4, "ωB97M(2)": -13.7, "CCSD(T)": -13.5}, "spread_across_methods_in_powers_of_ten": 4.3, "in_ωB97M-V": {"set_by": "the products' parting", "ΔH_kJ_per_mol": 357, "log10_of_the_prefactor_of_exp(−ΔH/RT)_per_s": 19.3}}, "400 °C": {"log10_of_the_rate_per_s": {"ωB97M-V": -8.4, "PBE0-D3(BJ)": -6.0, "r²SCAN-D4": -5.1, "ωB97M(2)": -8.8, "CCSD(T)": -8.6}, "spread_across_methods_in_powers_of_ten": 3.7, "in_ωB97M-V": {"set_by": "the products' parting", "ΔH_kJ_per_mol": 356, "log10_of_the_prefactor_of_exp(−ΔH/RT)_per_s": 19.2}}}, "species": [{"species": "SnCl3(OAc)", "name": "(acetato)trichlorotin", "formula": "C2H3Cl3O2Sn", "spin": "singlet", "starts_relaxed": {"by the learned potential": 24, "by DFT, until clearly higher": 1}, "in_PBE0-D3(BJ)": {"bonds_to_the_centre": [{"ligand": "Cl", "count": 1, "distances_Å": {"Sn–Cl": 2.312}, "bond_order": 0.81, "relaxed_force_constant_N_per_m": 229, "ligand's_intrinsic_charge_e": -0.36}, {"ligand": "Cl", "count": 2, "distances_Å": {"Sn–Cl": 2.297}, "bond_order": 0.85, "relaxed_force_constant_N_per_m": 240, "ligand's_intrinsic_charge_e": -0.34}, {"ligand": "OAc", "count": 1, "binds": "by 2 of its 2 possible donor atoms", "distances_Å": {"Sn–O": [2.097, 2.253]}, "sum_of_those_bonds'_orders": 0.74, "ligand's_intrinsic_charge_e": -0.4}], "angles_degrees": {"Cl–Sn–Cl": [103, 104, 117], "Cl–Sn–O": [90, 93, 117, 153], "O–Sn–O": [60]}, "centre's_charge_e": {"intrinsic": 1.45, "Bader": 2.21}, "dipole_moment_D": 4.28, "highest_filled_level_eV": -9.14, "orbital_gap_eV": 6.51, "zero_point_energy_kJ_per_mol": 145.2, "entropy_at_298_K_J_per_mol_K": 448, "strongest_harmonic_infrared_bands_[cm⁻¹,km/mol]": [[378, 106], [403, 72], [734, 74], [1484, 226], [1626, 220]], "atoms_Å": "Sn 0.000 0.000 0.000; Cl -1.991 -1.167 -0.131; Cl 0.989 -0.847 1.892; Cl 1.028 -0.464 -2.001; O -0.953 1.861 0.161; C 0.142 2.531 0.242; C 0.085 4.007 0.392; O 1.211 1.889 0.198; H -0.338 4.239 1.371; H -0.585 4.423 -0.359; H 1.079 4.437 0.309"}}, {"species": "SnCl3", "name": "tin trichloride", "formula": "Cl3Sn", "spin": "doublet", "⟨S²⟩_in_ωB97M-V": 0.755, "starts_relaxed": {"by the learned potential": 16, "by DFT, until clearly higher": 3}, "in_PBE0-D3(BJ)": {"bonds_to_the_centre": [{"ligand": "Cl", "count": 3, "distances_Å": {"Sn–Cl": 2.331}, "bond_order": 0.89, "relaxed_force_constant_N_per_m": 207, "ligand's_intrinsic_charge_e": -0.33}], "angles_degrees": {"Cl–Sn–Cl": [108]}, "centre's_charge_e": {"intrinsic": 1.0, "Bader": 1.58}, "centre's_intrinsic_spin_population": 0.59, "dipole_moment_D": 1.97, "highest_filled_level_eV": -7.72, "orbital_gap_eV": 2.65, "zero_point_energy_kJ_per_mol": 8.3, "entropy_at_298_K_J_per_mol_K": 348, "strongest_harmonic_infrared_bands_[cm⁻¹,km/mol]": [[118, 6], [345, 10], [366, 146]], "atoms_Å": "Sn 0.000 0.000 0.000; Cl -1.473 1.237 1.317; Cl 0.089 1.012 -2.099; Cl 2.119 0.175 0.958"}}, {"species": "OAc", "name": "the neutral radical of the acetato ligand", "formula": "C2H3O2", "smiles": "CC([O])=O", "spin": "doublet", "⟨S²⟩_in_ωB97M-V": 0.757}], "notes_on_the_results": {"doubts": ["The DFT code warned of OAc in CCSD(T) (other roots, reference not lowest), so that method's value is less sure."]}, "run_times": ["search over shapes, conformers and spins, with the learned potential OrbMol-v2, 3 runs (4 to 11 atoms): 19 to 56 s each on 4 vCPUs (AMD EPYC).", "PBE0-D3(BJ) relaxations and vibrations, in the DFT code (11 atoms): 210 s on 8 vCPUs (AMD EPYC).", "single points in four functionals, with PBE0's charges and bond orders, in the DFT code (11 atoms): 123 s on 8 vCPUs (AMD EPYC).", "PBE0-D3(BJ) relaxations and vibrations, in the DFT code, 2 runs (4 to 7 atoms): 73 to 277 s each on 4 vCPUs (AMD EPYC).", "single points in four functionals, with PBE0's charges and bond orders, in the DFT code, 2 runs (4 to 7 atoms): 21 to 46 s each on 4 vCPUs (AMD EPYC).", "PBE0 single points without and with spin–orbit coupling, in the DFT code, 3 runs (4 to 11 atoms): 17 to 43 s each on 4 vCPUs (AMD EPYC).", "CCSD(T) in a triple-zeta basis, and MP2 in a quadruple-zeta one, in the DFT code (11 atoms): 163 s on 16 vCPUs (AMD EPYC).", "CCSD(T) in a triple-zeta basis, and MP2 in a quadruple-zeta one, in the DFT code, 3 runs (4 to 7 atoms): 57 to 77 s each on 8 vCPUs (AMD EPYC, Intel Xeon).", "PBE0-D3(BJ) single points of the two unrelaxed fragments, in the DFT code (4 atoms): 10 s on 4 vCPUs (AMD EPYC)."]}